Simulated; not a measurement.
{"material": "amorphous Al₂O₃", "defect": "interstitial H", "method": "These results are calculated by density functional theory, in the hybrid HSE06 unless a key names another functional. The film is modelled by 6 periodic cells, with no surface, which were chosen from 8 for a low energy and a wide gap. First the learned potential PET-MAD-S 1.6 quenched them from the melt at about 60 K/ps, with springs to keep hot anions from pairing. r²SCAN then aged each by keeping whichever of over 100 local disturbances lowered it, and r²SCAN+rVV10 relaxed it to zero stress. Plain r²SCAN then relaxed its atoms once more. Each site is a random hollow of a cell. The film only relaxes about the defect, and isn't melted or annealed with it, so an impurity that was there during growth may be bonded otherwise. The search can move the defect by a bond or more, and to another place at each charge. Our plane-wave PAW DFT code relaxed each charge at fixed volume and spin, first in r²SCAN (500 eV) from distorted starts and from the neighbouring charges' structures, and then in HSE06 (450 eV) from the best of those, at the k-point (¼, ¼, ¼), with Γ too for the band edges. Spin–orbit coupling and zero-point motion are left out. Charged cells have Kumagai and Oba's correction, and vertical levels that of Gake et al., both in our own code, with the film's dielectric constants from perturbation theory in r²SCAN, at Γ in one to three of its cells.", "known_error": "In our tests, mostly on vacancies, H and main-group guests in oxides and nitrides, a site's thermodynamic level in HSE06 moved by 0.05 eV in VASP at the same structures (root mean square), by 0.2 in a cell four times as large, and by 0.2 with 60% more starts, which moved a mean of six sites by 0.1. Most hardly moved, and a few by 1 eV or more. Those starts moved HSE06's vertical levels by 0.4 eV, and formation energies in both HSE06 and r²SCAN by 0.2, apart from two sites in Si₃N₄. Where we compared them, HSE06's gaps of such cells lay from about 1.5 eV under measured ones (SiO₂ and AlN) to about 1 over (Nb₂O₅), so whether a level near an edge is in a real film's gap isn't settled.", "check_against_measurements": "In HSE06, eleven vertical levels in amorphous oxides were 0.9 eV from measured absorption, photoemission and detrapping energies (root mean square), which misses our bar of 0.6, though an absorption also has the attraction that these leave out. The error in a change was 1.2 eV, against 2.1 for predicting none. HSE06's thermodynamic levels in two silicate glasses failed against redox potentials in melts: under 80% of pairs were in order, and changes were worse than predicting none. A melt compensates each charge and these cells don't, and the errors follow the defect's charge, by about 1 eV for each unit.", "definitions": "A level is the Fermi level at which two relaxed charges are equal in energy, whatever barrier lies between them. A vertical level keeps the atoms of its first charge, and has no attraction between electron and hole. Each method's edges are its own highest filled and lowest empty levels of the same cell with nothing added. They can be tail states, and they and the film's own traps can lie on the miscoordinated atoms that a fast quench leaves. U is the level at which a charge gains an electron less that at which it loses one. It is given only at sites where every carrier is on or beside the defect, so its mean needn't be the difference of the mean levels. A carrier counts as spread if under about half of it lies in a sphere of 15 atoms' volume. So small a cell can't hold a shallow, hydrogen-like state. A state with no unpaired electron is spin-restricted. Each method has its own state of each charge, which is the lowest that it found, except that one with a spread carrier has to be 0.7 eV lower to count, and one with a carrier trapped elsewhere 0.5 eV. Charges that weren't tried can be lower, as the film itself can trap further carriers. A bond is any contact within 0.45 Å of the covalent radii's sum that no third atom bridges at over 80°. Formation energies have the Fermi level at the method's own valence edge, and exchange atoms with H₂ molecules. They leave out what the glass itself gained, where undoing the defect shows a gain. An atom's spin or share is that in its Voronoi cell.", "charges_tried": ["+1", "0", "−1"], "site": "11 of 12", "place_angstrom": [10.23, 10.25, 5.78], "the_host_cells_atoms_by_number_of_bonds_in_r2scan": {"Al": {"4": 24, "5": 18, "6": 2}, "O": {"2": 4, "3": 58, "4": 4}}, "structure_before_relaxing_made_from_the_r2scan_host": {"lattice_angstrom": [[10.76, 0.053, -0.124], [0.053, 10.451, 0.085], [-0.123, 0.085, 10.452]], "positions_angstrom": {"Al1": [5.57, 2.21, 2.63], "Al2": [6.56, 7.58, 10.44], "Al3": [8.26, 2.24, 7.97], "Al4": [1.29, 0.27, 4.81], "Al5": [3.82, 8.8, 1.04], "Al6": [1.55, 2.89, 6.32], "Al7": [9.18, 9.46, 0.87], "Al8": [4.74, 8.93, 8.48], "Al9": [1.46, 7.59, 5.53], "Al10": [5.71, 5.03, 8.74], "Al11": [4.79, 2.95, 6.31], "Al12": [0.52, 2.79, 3.82], "Al13": [7.01, 4.79, 1.19], "Al14": [9.42, 7.19, 7.05], "Al15": [5.37, 8.27, 4.06], "Al16": [2.75, 3.85, 2.06], "Al17": [10.48, 10.25, 8.64], "Al18": [10.44, 5.08, 5.86], "Al19": [2.83, 6.94, 2.74], "Al20": [4.54, 10.47, 5.92], "Al21": [7.46, 10.22, 8.78], "Al22": [10.41, 4.63, 1.31], "Al23": [8.62, 9.51, 6.16], "Al24": [3.4, 6.16, 10.21], "Al25": [3.14, 4.82, 4.74], "Al26": [3.12, 3.59, 9.37], "Al27": [5.78, 2.25, 10.0], "Al28": [2.93, 1.21, 8.31], "Al29": [8.92, 5.18, 9.27], "Al30": [6.13, 7.31, 6.44], "Al31": [8.54, 0.95, 3.16], "Al32": [6.01, 5.14, 3.85], "Al33": [3.06, 6.56, 7.48], "Al34": [6.32, 10.14, 1.97], "Al35": [1.05, 0.19, 1.58], "Al36": [1.97, 8.87, 8.66], "Al37": [7.49, 4.44, 6.65], "Al38": [0.41, 7.01, 9.93], "Al39": [7.26, 1.35, 5.45], "Al40": [3.32, 0.72, 3.01], "Al41": [8.61, 3.69, 3.66], "Al42": [7.81, 7.52, 2.64], "Al43": [0.09, 2.44, 9.64], "Al44": [0.0, 8.19, 3.4], "O45": [5.49, 1.46, 5.67], "O46": [1.37, 1.04, 3.14], "O47": [6.76, 8.82, 3.2], "O48": [6.01, 1.39, 1.1], "O49": [0.59, 1.65, 5.54], "O50": [2.71, 6.13, 5.79], "O51": [1.42, 7.17, 3.69], "O52": [3.29, 5.27, 3.04], "O53": [8.05, 2.66, 6.27], "O54": [7.42, 4.56, 4.71], "O55": [8.45, 0.11, 4.7], "O56": [7.04, 1.45, 9.08], "O57": [8.14, 3.91, 8.41], "O58": [0.55, 8.76, 9.71], "O59": [2.18, 8.19, 7.05], "O60": [5.66, 6.67, 4.78], "O61": [8.12, 8.06, 0.96], "O62": [2.06, 6.72, 9.09], "O63": [5.58, 8.93, 0.88], "O64": [3.78, 5.03, 8.49], "O65": [10.69, 9.37, 1.88], "O66": [9.83, 6.63, 8.74], "O67": [9.94, 9.14, 7.24], "O68": [5.09, 0.41, 3.1], "O69": [5.96, 3.98, 10.24], "O70": [1.73, 2.61, 9.02], "O71": [7.2, 2.04, 3.66], "O72": [0.63, 9.15, 4.82], "O73": [3.06, 0.19, 4.79], "O74": [4.6, 7.49, 7.51], "O75": [3.69, 2.42, 2.53], "O76": [8.96, 9.92, 9.63], "O77": [0.31, 1.04, 0.32], "O78": [3.44, 9.02, 9.66], "O79": [9.87, 1.58, 8.32], "O80": [6.56, 5.89, 7.41], "O81": [1.49, 0.12, 8.21], "O82": [6.68, 6.2, 2.35], "O83": [2.82, 10.17, 1.64], "O84": [3.09, 4.43, 0.42], "O85": [3.17, 2.38, 6.88], "O86": [5.46, 9.03, 5.64], "O87": [3.96, 8.22, 3.06], "O88": [7.87, 7.94, 6.38], "O89": [8.11, 0.08, 1.75], "O90": [8.69, 4.37, 1.95], "O91": [10.12, 4.03, 10.1], "O92": [0.2, 6.18, 1.0], "O93": [7.58, 5.92, 10.23], "O94": [5.14, 6.53, 10.01], "O95": [4.21, 10.43, 7.67], "O96": [2.98, 7.2, 1.03], "O97": [8.94, 5.47, 6.64], "O98": [10.19, 4.22, 4.36], "O99": [4.72, 4.14, 5.0], "O100": [0.75, 4.2, 7.04], "O101": [7.59, 0.22, 7.0], "O102": [0.03, 6.78, 6.06], "O103": [9.26, 7.51, 3.5], "O104": [5.93, 3.94, 2.46], "O105": [5.82, 3.59, 7.51], "O106": [4.11, 2.1, 9.4], "O107": [0.99, 3.67, 2.22], "O108": [6.44, 8.82, 8.99], "O109": [2.01, 3.51, 4.68], "O110": [9.7, 2.19, 3.15], "H111": [10.23, 10.25, 5.78]}}, "gap_in_hse06_ev": 5.31, "gap_in_r2scan_ev": 4.22, "levels": [{"charges": "+1/0", "above_valence_edge_in_hse06_ev": 5.85, "below_conduction_edge_in_hse06_ev": -0.54, "above_valence_edge_in_r2scan_ev": 4.8, "notes_on_hse06": ["Here it lies above the conduction edge, so charge 0 is at best metastable."]}, {"charges": "0/−1", "above_valence_edge_in_hse06_ev": 1.83, "below_conduction_edge_in_hse06_ev": 3.48, "above_valence_edge_in_r2scan_ev": 1.09}, {"charges": "+1/−1", "above_valence_edge_in_hse06_ev": 3.84, "below_conduction_edge_in_hse06_ev": 1.47, "above_valence_edge_in_r2scan_ev": 2.95}], "vertical_levels": [{"from_charge": "0", "to_charge": "+1", "above_valence_edge_in_hse06_ev": 0.02, "below_conduction_edge_in_hse06_ev": 5.29}, {"from_charge": "0", "to_charge": "−1", "above_valence_edge_in_hse06_ev": 5.49, "below_conduction_edge_in_hse06_ev": -0.18, "notes_on_hse06": ["Here it lies within the conduction band."]}, {"from_charge": "−1", "to_charge": "0", "above_valence_edge_in_hse06_ev": -0.05, "below_conduction_edge_in_hse06_ev": 5.36, "notes_on_hse06": ["Here it lies within the valence band."]}], "u_by_charge_in_hse06_ev": {"0": -4.01}, "states_in_hse06": [{"charge": "+1", "unpaired_electrons": 0, "carriers": "on or beside the defect", "lowest_of_the_charges_tried_at_fermi_levels": "below 3.84 eV", "formation_energy_in_hse06_ev": -3.14, "formation_energy_in_r2scan_ev": -2.22, "correction_included_in_hse06_ev": 0.24, "bonds_of_the_added_H": "O at 1.02 Å", "unpaired_electrons_tried_in_either_method": [0], "starts": {"HSE06": 1, "r²SCAN": 23}, "largest_force_ev_per_angstrom": 0.039, "relaxed_positions_of_atoms_that_moved_over_0.15_angstrom": {"Al44": [0.0, 7.5, 2.58], "O51": [1.44, 7.33, 3.62], "O65": [10.71, 9.21, 1.71], "O72": [0.71, 9.25, 5.25], "O92": [0.16, 6.32, 1.15], "O103": [9.33, 7.26, 3.29], "H111": [10.92, 9.36, 5.98]}}, {"charge": "0", "unpaired_electrons": 1, "carriers": "on or beside the defect", "formation_energy_in_hse06_ev": 2.71, "formation_energy_in_r2scan_ev": 2.59, "bonds_of_the_added_H": "none", "atoms_with_most_spin": [{"atom": "H111", "spin": 0.72}], "other_minima": [{"uncorrected_energy_over_this_in_hse06_ev": 0.1, "unpaired_electrons": 1}], "unpaired_electrons_tried_in_either_method": [1], "starts": {"HSE06": 2, "r²SCAN": 25}, "largest_force_ev_per_angstrom": 0.021, "relaxed_positions_of_atoms_that_moved_over_0.15_angstrom": {"H111": [10.05, 11.19, 6.28]}}, {"charge": "−1", "unpaired_electrons": 0, "lowest_of_the_charges_tried_at_fermi_levels": "above 3.84 eV", "formation_energy_in_hse06_ev": 4.54, "formation_energy_in_r2scan_ev": 3.67, "correction_included_in_hse06_ev": 0.22, "bonds_of_the_added_H": "Al at 1.64, Al at 1.89 Å", "unpaired_electrons_tried_in_either_method": [0], "starts": {"HSE06": 1, "r²SCAN": 16}, "largest_force_ev_per_angstrom": 0.033, "relaxed_positions_of_atoms_that_moved_over_0.15_angstrom": {"Al23": [8.48, 9.56, 6.27], "Al31": [8.77, 0.76, 3.25], "Al39": [7.19, 1.45, 5.34], "Al44": [-0.02, 8.41, 3.49], "O55": [8.19, 0.1, 4.8], "O65": [10.85, 9.2, 1.69], "O72": [0.82, 9.13, 4.95], "O101": [7.6, 0.3, 7.17], "H111": [10.13, 10.25, 3.53]}}]}